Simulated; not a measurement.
{"formula": "CH6MnN10", "space_group": "P2_1/c", "property": "band gap and magnetic moments under pressure", "method": {"name": "r²SCAN+rVV10, from cells of slightly less and more volume with the shape and atoms relaxed, at 0 K", "program": "dft", "known_error": "In our tests of r²SCAN on nine mostly stiff crystals without moments, the gap's dE/d ln V was on average 1.0 eV from the measured one and its dE/dP 7 meV per GPa, though a soft crystal's error per GPa can be many times that, and those tests say nothing of a magnet's slopes."}, "notes": ["The remaining notes are on the crystal's structure and ground state.", "r²SCAN makes azides too stable beside N₂. So an azide can seem stable though the real one would release energy by giving off N₂.", "Without a U, the gap in r²SCAN+rVV10 of a compound with moments on an open d shell can be several times too narrow.", "r²SCAN+rVV10 can choose the wrong magnetic order, or give one to a crystal that really has none."], "caution": "The crystal's structure or ground state is in some doubt; see the notes after the results.", "values": {"gap_slope_with_pressure_meV_per_GPa": -78.6, "gap_slope_with_log_volume_eV": 1.68, "least_direct_gap_slope_with_log_volume_eV": 2.0, "log_moment_slope_with_log_volume": 0.02, "hydrostatic_bulk_modulus_GPa": 21.3}, "structure": {"cell": {"a": 6.05, "b": 6.921, "c": 18.27, "beta": 101.86}, "sites": [["Mn", "4e", 0.1329, 0.2441, 0.3829], ["C", "4e", 0.3978, 0.2107, 0.666], ["N", "2a", 0, 0, 0], ["N", "2c", 0, 0, 0.5], ["N", "4e", 0.034, 0.5363, 0.2665], ["N", "4e", 0.0722, -0.0098, 0.4452], ["N", "4e", 0.1102, 0.0665, 0.2852], ["N", "4e", 0.1554, 0.0824, 0.9857], ["N", "4e", 0.1752, 0.5003, 0.3196], ["N", "4e", 0.2292, 0.6941, 0.6448], ["N", "4e", 0.3686, 0.7503, 0.6142], ["N", "4e", 0.4951, 0.7331, 0.9], ["N", "4e", 0.491, 0.1937, 0.4167], ["H", "4e", 0.2366, 0.1371, 0.6484], ["H", "4e", 0.3485, 0.6875, 0.3841], ["H", "4e", 0.3714, 0.1465, 0.1873], ["H", "4e", 0.4574, 0.6003, 0.9194], ["H", "4e", 0.3984, 0.195, 0.0572], ["H", "4e", 0.5112, 0.1275, 0.7084]], "relaxed_in": "r²SCAN+rVV10", "starting_structure": "a measured one from the Crystallography Open Database"}, "ground_state": {"method": "r²SCAN+rVV10", "program": "dft", "energy_above_hull_meV_per_atom": 297, "band_gap_eV": 2.76, "magnetic_order": "antiferromagnetic"}, "notes_on_the_results": {"notes": ["With 2% less and more volume (steps of 0.02 in ln V), and the shape and atoms relaxed, in the same magnetic order, the pressure changes by +0.44 and −0.41 GPa, which is a bulk modulus of 21.3 GPa. Each 1% of volume changes a by 0.15%, b by 0.62% and c by 0.24%, and the angles too.", "The r²SCAN+rVV10 gap changes by −35 meV when squeezed and by +32 meV when stretched, so dE/d ln V is 1.68 eV and dE/dP is −78.6 meV per GPa.", "The least direct gap changes by −41 meV when squeezed and by +39 meV when stretched, so its dE/d ln V is 2.00 eV and its dE/dP is −93.9 meV per GPa.", "The integral of the spin density's size, which is 0.28 μB per atom, changes by −0.04% when squeezed and by +0.03% when stretched, so d ln m/d ln V is 0.02.", "The remaining notes are on the crystal's structure and ground state.", "Its volume ends 7% smaller than in the measured structure from which it began."]}, "run_times": {"this_property": ["r²SCAN+rVV10 relaxation in a fixed cell, 7 runs (144 atoms, 24 k-points, spin-polarised): from 85 s (2 steps) to 5.1 min (8 steps) on 16 vCPUs (Intel Xeon), summing to 24 min.", "r²SCAN+rVV10 single point with band energies, 3 runs (144 atoms, 24 k-points, bands at 33 k-points, spin-polarised): 3.0 to 5.4 min each on 16 vCPUs, summing to 14 min.", "Together these used 10 vCPU-hours."]}}